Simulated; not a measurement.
{"material": "amorphous SiO₂/largely crystalline HfO₂ with an oxide layer of 75% Be and 25% Li", "family": "dipole layers between amorphous silica and largely crystalline hafnia", "design": {"dopant": "Li", "codopant": "Be", "share": 75}, "added_cations_1e14_per_cm2": {"Be": 5.44, "Li": 1.81}, "method": "Learned potentials made this structure. NEP89 quenched the two films, and PET-MAD relaxed them, and then, with every mass set to 25 u, melted the middle of the stack at 5000 K, held it at 3200 K for 4.5 ps, cooled it to 1400 K in 9 ps and then to 100 K, and relaxed it. r²SCAN at 500 eV (PAW, Γ point, dipole correction) then relaxed it for up to 12 steps, towards 0.12 eV/Å. Atoms tagged 0 stayed where the potentials put them, and those tagged 2 moved as one body. The undoped stacks' and crystalline oxides' values were calculated beforehand in the DFT code, with the same PAW files. A threshold shift is the vacuum step of a blank, which is the same stack with a layer of HfO₂, less this stack's.", "check_against_measurements": "This method missed its check: for six elements, differences between mean shifts were 0.32 V off, where 0.25 was allowed and predicting no change gives 0.44. That supports a large change's direction, and not its size. The other quantities are unchecked. No measured shift was compared for Be. No measured shift was compared for Li.", "limits": "There is no silicon channel, gate metal or fixed charge, and the layer was put at the interface by hand. The potentials have no explicit long-range electrostatics. PET-MAD's energies favour large dipoles more than r²SCAN's do, so it probably exaggerates differences between layers. The slab's free faces can set its gap. The melt's height is fixed by an assumed volume for each oxide, which the added thickness mostly repeats.", "note": "This is one small glass. Its step scatters from glass to glass by 0.6 to 1.2 V, depending on the layer, so only the mean of many is a prediction. A state's shares are as the DFT code divides it among the atoms, and another division would give other shares.", "zero_of_the_shifts": "The blank only adds HfO₂ to HfO₂, which should shift nothing, yet its vacuum step lies 0.26 ± 0.05 V from that of the stack with no layer, for an unknown cause. So the zero of these shifts is unsure by about that much, and those from the blank were mostly more negative than the measured ones. This layer's mean shift is negative from the blank and positive from the stack with no layer, so the calculation doesn't show which way it moves a threshold.", "threshold_shift_of_all_cells_V": {"mean": -0.21, "standard_error": 0.079, "cells": 128, "mean_from_the_stack_with_no_layer": 0.055}, "r2SCAN": {"vacuum_step_hafnia_less_silica_eV": -1.088, "slab_gap_eV": 4.57, "highest_filled_state_shares": {"O": 0.95, "Si": 0.0, "Hf": 0.05, "Be": 0.0, "Li": 0.0}, "lowest_empty_state_shares": {"O": 0.39, "Si": 0.0, "Hf": 0.6, "Be": 0.0, "Li": 0.0}, "threshold_shift_V": -0.836, "largest_force_left_eV_per_angstrom": 0.106, "dopants": {"Be": {"effective_coordination_number": 3.2, "oxygen_bond_angstrom": 1.574, "share_of_its_oxygens_on_Si": 0.67, "share_of_its_oxygens_on_Hf": 0.61}, "Li": {"effective_coordination_number": 3.2, "oxygen_bond_angstrom": 2.031, "share_of_its_oxygens_on_Si": 0.71, "share_of_its_oxygens_on_Hf": 0.57}}, "Si_O_Si_bridges": 39, "oxygens_on_one_Si": 18, "O_O_bonds": 0}, "structure_from_the_learned_potentials": {"cell_angstrom": [10.5, 10.5, 28.0], "elements": "O O O O O Si O Si O O O O Si O Si O Si O Si O O O O Si O Si Si Si O Si O O O Si O Si Si O Si Si O O Si O O Si O Si O O O O O O O Si Si O O O O Si O O O O O O Si O O Si O O O O Hf O Hf Hf Hf Hf O O O O O O O Hf O O O O O O Hf O Hf Hf O O O O O O Hf O O O O Hf O Hf O O O Hf O Hf O O O O Hf O O O O O Hf Hf Hf O O Hf Hf O O Hf O Hf Hf Hf Be O Be O Be O Be Li O O O Li Be Be O", "tags": "111010001010100110011111111010010001111111010010001100111010000001000010112111222221212221211121221211112122112121212222221122122212111112112112111111111111111", "positions_angstrom": [[5.309, 1.163, 10.708], [2.418, 7.671, 10.036], [9.127, 6.329, 12.665], [7.817, 4.798, 8.209], [3.051, 6.224, 12.041], [1.522, 1.25, 6.458], [5.402, 3.393, 7.952], [4.64, 0.647, 6.589], [6.253, 2.525, 12.717], [2.52, 8.545, 5.638], [3.9, 4.59, 10.034], [1.077, 5.396, 6.939], [4.824, 0.055, 9.632], [9.558, 6.74, 8.17], [8.636, 4.002, 7.052], [9.463, 1.154, 9.674], [5.578, 8.146, 11.125], [3.071, 0.876, 6.344], [10.462, 2.067, 8.811], [5.191, 6.698, 10.518], [3.389, 8.351, 16.511], [7.947, 6.827, 10.197], [7.17, 2.805, 16.692], [0.04, 9.259, 12.556], [0.052, 0.285, 11.949], [3.203, 9.712, 15.641], [6.299, 1.074, 12.029], [1.106, 8.886, 6.355], [9.338, 8.626, 11.651], [4.436, 5.568, 5.957], [0.708, 10.421, 5.895], [0.794, 2.99, 9.871], [4.964, 9.688, 5.955], [10.241, 6.297, 6.75], [1.336, 2.779, 5.852], [0.237, 3.79, 15.459], [6.147, 3.94, 13.441], [9.595, 2.785, 11.793], [4.371, 5.554, 11.301], [9.362, 1.215, 11.318], [5.316, 4.87, 12.397], [9.533, 4.878, 10.088], [2.011, 4.146, 6.485], [7.864, 0.78, 11.669], [1.316, 8.785, 7.982], [4.153, 4.334, 8.436], [0.995, 4.806, 11.733], [5.995, 3.208, 6.428], [0.04, 7.7, 5.972], [4.352, 5.691, 7.578], [1.316, 8.168, 12.364], [3.521, 9.675, 14.135], [7.597, 3.036, 6.322], [9.241, 5.176, 6.083], [3.233, 10.118, 9.649], [10.468, 3.875, 10.942], [8.323, 7.383, 11.701], [9.753, 3.099, 7.794], [6.84, 7.908, 12.138], [5.626, 4.54, 5.563], [3.855, 8.33, 7.877], [4.02, 8.399, 6.247], [4.667, 7.1, 5.511], [5.421, 1.825, 5.823], [1.115, 1.322, 8.003], [5.771, 9.245, 9.95], [2.792, 3.655, 7.838], [5.012, 0.698, 8.173], [2.661, 8.774, 8.899], [3.067, 4.83, 5.443], [5.552, 3.961, 14.93], [8.626, 5.834, 9.138], [1.726, 3.135, 15.503], [9.063, 0.296, 18.923], [2.106, 2.067, 22.556], [4.216, 8.588, 11.942], [3.725, 9.391, 18.485], [5.519, 0.364, 18.922], [7.356, 8.464, 22.129], [2.104, 5.878, 21.034], [0.355, 8.465, 22.132], [0.356, 3.214, 22.131], [7.356, 6.991, 20.741], [9.927, 10.234, 16.659], [0.355, 9.716, 20.547], [9.563, 2.689, 15.506], [0.356, 1.743, 20.741], [5.606, 7.319, 22.555], [0.356, 4.466, 20.548], [1.156, 6.233, 13.204], [9.103, 9.758, 22.502], [5.77, 10.438, 12.985], [3.691, 5.487, 16.869], [1.74, 10.425, 15.859], [9.104, 2.067, 22.555], [8.949, 3.019, 18.62], [3.856, 8.464, 22.132], [7.354, 1.742, 20.741], [5.631, 1.612, 17.343], [5.604, 5.878, 21.033], [0.202, 4.879, 16.769], [2.181, 0.344, 18.735], [5.74, 5.697, 18.797], [10.335, 9.304, 14.13], [2.105, 7.318, 22.557], [2.05, 8.264, 18.592], [5.604, 0.629, 21.03], [9.105, 7.317, 22.556], [7.214, 0.274, 16.975], [5.443, 8.348, 18.663], [3.853, 4.464, 20.55], [0.22, 9.352, 18.371], [7.355, 9.715, 20.545], [2.11, 6.732, 16.997], [3.853, 9.714, 20.548], [4.0, 2.771, 16.888], [2.103, 9.759, 22.505], [2.104, 0.629, 21.032], [0.355, 6.992, 20.742], [9.105, 0.629, 21.03], [5.605, 2.068, 22.556], [5.604, 4.51, 22.507], [10.356, 4.806, 14.194], [9.11, 5.548, 18.907], [7.355, 3.214, 22.132], [3.855, 1.742, 20.742], [1.988, 5.576, 18.822], [3.855, 6.991, 20.745], [7.353, 4.465, 20.548], [2.102, 4.509, 22.508], [7.353, 4.199, 18.401], [9.105, 5.878, 21.032], [7.332, 9.404, 18.45], [0.234, 7.69, 16.879], [7.234, 7.651, 17.256], [2.249, 1.721, 17.062], [3.897, 4.297, 18.413], [9.104, 4.507, 22.504], [2.278, 3.086, 18.662], [8.959, 1.542, 17.098], [5.606, 9.76, 22.504], [0.392, 3.898, 18.579], [9.027, 6.704, 17.31], [3.855, 3.214, 22.132], [4.531, 9.627, 13.071], [5.647, 3.106, 18.739], [6.014, 7.055, 18.068], [7.74, 5.189, 16.622], [2.784, 7.864, 11.56], [1.921, 6.41, 14.931], [0.274, 9.918, 15.422], [3.737, 4.143, 15.483], [0.386, 2.07, 17.606], [9.092, 8.25, 18.746], [7.643, 4.423, 13.932], [1.932, 5.797, 10.196], [7.078, 4.127, 15.604], [8.943, 5.084, 13.561], [4.053, 0.214, 16.7]]}, "structure_after_r2SCAN": {"cell_angstrom": [10.5, 10.5, 28.0], "elements": "O O O O O Si O Si O O O O Si O Si O Si O Si O O O O Si O Si Si Si O Si O O O Si O Si Si O Si Si O O Si O O Si O Si O O O O O O O Si Si O O O O Si O O O O O O Si O O Si O O O O Hf O Hf Hf Hf Hf O O O O O O O Hf O O O O O O Hf O Hf Hf O O O O O O Hf O O O O Hf O Hf O O O Hf O Hf O O O O Hf O O O O O Hf Hf Hf O O Hf Hf O O Hf O Hf Hf Hf Be O Be O Be O Be Li O O O Li Be Be O", "tags": "111010001010100110011111111010010001111111010010001100111010000001000010112111222221212221211121221211112122112121212222221122122212111112112112111111111111111", "positions_angstrom": [[5.168, 1.233, 10.708], [2.345, 7.713, 10.05], [8.938, 6.391, 12.64], [7.817, 4.798, 8.209], [2.831, 6.256, 12.009], [1.522, 1.25, 6.458], [5.402, 3.393, 7.952], [4.64, 0.647, 6.589], [6.12, 2.554, 12.743], [2.52, 8.545, 5.638], [3.802, 4.62, 10.001], [1.077, 5.396, 6.939], [4.743, 0.103, 9.638], [9.558, 6.74, 8.17], [8.636, 4.002, 7.052], [9.413, 1.154, 9.634], [5.391, 8.192, 11.184], [3.071, 0.876, 6.344], [10.462, 2.067, 8.811], [5.02, 6.754, 10.551], [2.721, 8.405, 16.495], [7.836, 6.783, 10.16], [6.583, 2.84, 16.72], [-0.188, 9.268, 12.52], [-0.132, 0.308, 11.962], [2.688, 9.766, 15.611], [6.142, 1.114, 12.036], [1.106, 8.886, 6.355], [9.178, 8.65, 11.515], [4.436, 5.568, 5.957], [0.708, 10.421, 5.895], [0.754, 2.971, 9.912], [4.964, 9.688, 5.955], [10.241, 6.297, 6.75], [1.336, 2.779, 5.852], [-0.326, 3.802, 15.454], [5.844, 3.967, 13.433], [9.41, 2.79, 11.724], [4.156, 5.606, 11.282], [9.198, 1.219, 11.266], [5.054, 4.856, 12.354], [9.589, 4.945, 10.091], [2.011, 4.146, 6.485], [7.691, 0.8, 11.611], [1.316, 8.785, 7.982], [4.153, 4.334, 8.436], [0.879, 4.707, 11.865], [5.995, 3.208, 6.428], [0.04, 7.7, 5.972], [4.352, 5.691, 7.578], [1.097, 8.192, 12.368], [3.291, 9.78, 14.187], [7.597, 3.036, 6.322], [9.241, 5.176, 6.083], [3.165, 10.158, 9.614], [10.393, 3.842, 10.969], [8.153, 7.425, 11.632], [9.753, 3.099, 7.794], [6.696, 7.933, 12.128], [5.626, 4.54, 5.563], [3.855, 8.33, 7.877], [4.02, 8.399, 6.247], [4.667, 7.1, 5.511], [5.421, 1.825, 5.823], [1.115, 1.322, 8.003], [5.646, 9.286, 10.017], [2.792, 3.655, 7.838], [5.012, 0.698, 8.173], [2.661, 8.774, 8.899], [3.067, 4.83, 5.443], [5.136, 3.947, 14.874], [8.626, 5.834, 9.138], [1.137, 3.106, 15.494], [8.432, 0.33, 18.899], [1.442, 2.099, 22.555], [4.037, 8.615, 12.019], [3.062, 9.42, 18.487], [4.897, 0.4, 18.925], [6.692, 8.496, 22.128], [1.44, 5.91, 21.033], [-0.309, 8.497, 22.131], [-0.308, 3.246, 22.13], [6.692, 7.023, 20.74], [9.411, 10.287, 16.608], [-0.309, 9.748, 20.546], [8.951, 2.752, 15.503], [-0.308, 1.775, 20.741], [4.942, 7.351, 22.554], [-0.308, 4.498, 20.548], [0.775, 6.238, 13.196], [8.439, 9.79, 22.502], [5.578, 10.483, 12.983], [3.1, 5.536, 16.895], [1.226, 10.5, 15.699], [8.44, 2.099, 22.554], [8.338, 3.055, 18.624], [3.192, 8.496, 22.132], [6.69, 1.774, 20.74], [5.027, 1.651, 17.347], [4.94, 5.91, 21.032], [-0.363, 4.894, 16.757], [1.485, 0.34, 18.707], [5.107, 5.732, 18.806], [9.941, 9.248, 14.07], [1.441, 7.35, 22.557], [1.415, 8.264, 18.603], [4.94, 0.661, 21.03], [8.441, 7.349, 22.556], [6.606, 0.298, 16.971], [4.762, 8.373, 18.666], [3.189, 4.496, 20.549], [-0.398, 9.391, 18.362], [6.691, 9.747, 20.544], [1.481, 6.745, 17.013], [3.189, 9.746, 20.547], [3.415, 2.815, 16.854], [1.439, 9.791, 22.505], [1.44, 0.661, 21.031], [-0.309, 7.024, 20.741], [8.441, 0.661, 21.029], [4.941, 2.1, 22.555], [4.94, 4.542, 22.507], [9.942, 4.804, 14.162], [8.458, 5.599, 18.908], [6.691, 3.246, 22.131], [3.191, 1.774, 20.742], [1.332, 5.59, 18.822], [3.191, 7.023, 20.744], [6.689, 4.497, 20.547], [1.438, 4.541, 22.507], [6.736, 4.232, 18.422], [8.441, 5.91, 21.032], [6.669, 9.44, 18.455], [-0.395, 7.7, 16.874], [6.566, 7.69, 17.277], [1.643, 1.762, 17.016], [3.28, 4.314, 18.414], [8.44, 4.539, 22.504], [1.673, 3.101, 18.634], [8.365, 1.574, 17.095], [4.942, 9.792, 22.504], [-0.219, 3.924, 18.58], [8.371, 6.772, 17.324], [3.191, 3.246, 22.132], [4.331, 9.676, 13.141], [5.026, 3.131, 18.752], [5.338, 7.088, 18.069], [7.133, 5.235, 16.648], [2.602, 7.864, 11.606], [1.443, 6.416, 14.937], [-0.234, 9.946, 15.37], [3.303, 4.224, 15.467], [-0.22, 2.113, 17.598], [8.445, 8.309, 18.729], [7.259, 4.59, 13.953], [1.746, 5.869, 10.201], [6.573, 4.15, 15.648], [8.58, 5.167, 13.544], [3.45, 0.248, 16.749]]}, "run_times": ["melt and quench of 2 cells with the learned potential PET-MAD, 64 runs (159 atoms): 2,230 to 5,603 s each on 4 vCPUs (AMD EPYC, Intel Xeon).", "r²SCAN relaxation, 128 runs (159 atoms): 107 to 1,411 s each on 16 vCPUs (AMD EPYC, Intel Xeon).", "HSE06 single point, 4 runs (159 atoms): 487 to 757 s each on 16 vCPUs (AMD EPYC, Intel Xeon)."]}